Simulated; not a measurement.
{"formula": "Sn2VF6", "space_group": "C2/c", "property": "band gap and magnetic moments under pressure", "method": {"name": "r²SCAN+U (U = 1 eV on V), from cells of slightly less and more volume with the shape and atoms relaxed, at 0 K", "program": "dft", "known_error": "In our tests of r²SCAN on nine mostly stiff crystals without moments, the gap's dE/d ln V was on average 1.0 eV from the measured one and its dE/dP 7 meV per GPa, though a soft crystal's error per GPa can be many times that, and those tests say nothing of a magnet's slopes."}, "notes": ["The slopes leave out spin–orbit coupling, which can change them.", "The remaining notes are on the crystal's structure and ground state.", "In our tests on five chlorides and bromides, the gap in r²SCAN with a U was up to 1.5 eV too narrow. We have tested no fluoride, whose gap may be several eV too narrow.", "r²SCAN+U can choose the wrong magnetic order, or give one to a crystal that really has none."], "caution": "Some of these results are doubtful; see the notes after them.", "structure": {"cell": {"a": 9.274, "b": 11.608, "c": 5.293, "beta": 102.8}, "sites": [["Sn", "8f", 0.1512, 0.1218, 0.0961], ["V", "4e", 0, 0.4238, 0.25], ["F", "8f", 0.1083, 0.1507, 0.4618], ["F", "8f", 0.1252, 0.4436, 0.6267], ["F", "8f", 0.1365, 0.3044, 0.097]], "relaxed_in": "r²SCAN+U (U = 1 eV on V)", "starting_structure": "a calculated one from the Alexandria database"}, "values": {"gap_slope_with_pressure_meV_per_GPa": 197, "gap_slope_with_log_volume_eV": -3.21, "least_direct_gap_slope_with_log_volume_eV": -3.22, "log_moment_slope_with_log_volume": 0.01, "hydrostatic_bulk_modulus_GPa": 16.3}, "ground_state": {"method": "r²SCAN+U", "program": "dft", "energy_above_hull_meV_per_atom": 90, "band_gap_eV": 1.83, "band_gap_with_spin_orbit_eV": 1.8, "magnetic_order": "antiferromagnetic"}, "notes_on_the_results": {"notes": ["With 2% less and more volume (steps of 0.02 in ln V), and the shape and atoms relaxed, in the same magnetic order, the pressure changes by +0.42 and −0.23 GPa, which is a bulk modulus of 16.3 GPa. Each 1% of volume changes a by 0.32%, b by 0.14% and c by 0.58%, and the angles too.", "The r²SCAN+U gap changes by +61 meV when squeezed and by −67 meV when stretched, so dE/d ln V is −3.21 eV and dE/dP is 196.8 meV per GPa.", "The least direct gap changes by +61 meV when squeezed and by −68 meV when stretched, so its dE/d ln V is −3.22 eV and its dE/dP is 197.8 meV per GPa.", "The integral of the spin density's size, which is 0.34 μB per atom, changes by −0.04% when squeezed and by +0.01% when stretched, so d ln m/d ln V is 0.01.", "In this method a strain lowers the structure's energy, so it is mechanically unstable, and these results are for it with its symmetry kept.", "The remaining notes are on the crystal's structure and ground state.", "The crystal's relaxation moved far from the starting structure."]}, "run_times": {"this_property": ["r²SCAN+U relaxation in a fixed cell, 9 runs (18 atoms, 144 k-points, spin-polarised): from 32 s (1 step) to 1.8 min (6 steps) on 16 vCPUs (AMD EPYC), summing to 11 min.", "r²SCAN+U single point with band energies, 3 runs (18 atoms, 144 k-points, spin-polarised): from 30 s (bands at 41 k-points) to 40 s (bands at 54 k-points) on 16 vCPUs (AMD EPYC), summing to 1.7 min.", "Together these used 3.5 vCPU-hours."]}}